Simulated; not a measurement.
{"formula": "LaHfGe3", "space_group": "P6_3/mmc", "property": "plasma frequency and Fermi velocity", "method": {"name": "r²SCAN", "program": "The DFT code and BoltzTraP2 26.3.1", "known_error": "In our tests on 28 metals, its plasma frequencies missed the measured ones by 13% in the median and were mostly too high, most of all in the magnets Fe and FeSn, at 1.7 and 2.6 times the measured."}, "notes": ["BoltzTraP2 interpolated the bands from 3542 irreducible k-points. The sums over the Fermi surface are at 300 K, without spin–orbit coupling. The plasma frequency is Drude's, unscreened. All electrons are taken to have one mean free path λ, which isn't calculated. Correlations that make electrons heavier are left out."], "values": {"plasma_frequency_eV": 3.17, "rms_fermi_velocity_1e5_m_per_s": 6.25, "resistivity_times_mean_free_path_1e-16_ohm_m2": 32.0, "lowest_plasma_frequency_eV": 3.04, "highest_plasma_frequency_eV": 3.23, "resistivity_times_mean_free_path_along_best_axis_1e-16_ohm_m2": 31.7, "resistivity_times_mean_free_path_along_worst_axis_1e-16_ohm_m2": 32.1}, "structure": {"cell": {"a": 6.416, "c": 6.141}, "sites": [["La", "2c", "1/3", "2/3", 0.25], ["Hf", "2a", 0, 0, 0], ["Ge", "6h", 0.7982, 0.5964, 0.25]], "relaxed_in": "r²SCAN", "starting_structure": "a calculated one from the Alexandria database"}, "ground_state": {"method": "r²SCAN", "program": "dft", "energy_above_hull_meV_per_atom": 0, "magnetic_order": "none"}, "notes_on_the_results": {"notes": ["The plasma frequency is 3.23 eV in the ab plane and 3.04 along c, with a root mean square of 3.17. On their own k-mesh, these sums have 0.22 states per eV and atom at the Fermi level.", "The resistivity times λ is 32.1 × 10⁻¹⁶ Ω m² in the ab plane and 31.7 along c, with a harmonic mean of 32.0."]}, "run_times": {"this_property": ["r²SCAN single point with band energies (10 atoms, 252 k-points, bands at 50 k-points): 22 s on 4 vCPUs (AMD EPYC).", "r²SCAN single point with band energies, 11 runs (10 atoms, 252 k-points): from 10 s (bands at 84 k-points) to 56 s (bands at 1,771 k-points) on 16 vCPUs (AMD EPYC), summing to 5.1 min.", "BoltzTraP2, band interpolation and Boltzmann transport, 5 runs (10 atoms, 4 bands): from 3 s (50 irreducible k-points) to 14 s (1,360 irreducible k-points) on 4 vCPUs (AMD EPYC), summing to 28 s.", "BoltzTraP2, band interpolation and Boltzmann transport (10 atoms, 4 bands, 3,542 irreducible k-points): 85 s on 32 vCPUs (AMD EPYC).", "Together these used 2.2 vCPU-hours."]}}